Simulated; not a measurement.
{"film": "amorphous InGaZnO₄ of low density (5.24 g/cm³)", "defect": "an added water molecule", "method": "Plane-wave PAW DFT in our DFT code, at the one k-point (¼, ¼, ¼) and at the film's own fixed lattice. r²SCAN found the structures, with the middle of a smooth cutoff at 330 eV in the searches and then at 540 eV. HSE06, DD-PBE0 and HISS are single points at those structures, at 510 eV. DD-PBE0 has 1/ε∞ = 0.307 of exact exchange, by the film's calculated ε∞, and HISS is a double range-separated hybrid. An even number of electrons was relaxed without spin, and then tested for a lower magnetic state in r²SCAN, but not in the hybrids. \"HSE06, relaxed\" is no single point, but has each structure converged again in HSE06. At each charge DFT relaxed starting structures about the site. Where a first round of those gave a form of the wanted sort, with an even number of electrons, a learned potential proposed more. The lowest form of that sort was taken, which needn't be the lowest in the cell. Where hops were searched, it then settled, step by step, into any lower minimum that it reaches with its charge kept, either over less than 0.2 eV or, if that minimum is no hop away, by a way no higher than its lowest hop. The film wasn't annealed about it. Only the neutral molecule was searched, whole or split into two hydroxyls. For those, each H in turn was also tried on every O within 6 Å of the chosen one, so they needn't be neighbours. The first starts lay within about 3.5 Å of the chosen O, and were followed wherever they relaxed to. No dispersion correction was added, which would lower a molecule's energy in the film. Its turning and rattling are treated as harmonic vibrations, which is crude in a wide void. A formation energy counts from the free molecule at rest. A site that has no such form, as one that traps nothing, has no value. Two sites that lead to one form count once. Each quantity is over the sites that have it in all the methods shown, if there are at least four, and a method that lacks over a fifth of its sites isn't shown. Any groups are by the metals about the defect's anion, or for a level or a filling about the O that was taken out.", "film's_making": "The film is modelled by 8 cubic, periodic and stoichiometric cells of 168 atoms, with no surface and no hydrogen of their own. A learned potential cooled each from a melt, at 10 K/ps from 1,900 to 700 K, in a swollen box that it then released, which left it less dense, with wider voids. r²SCAN relaxed the cells to zero pressure, though a cube keeps a shear stress of about 1 GPa, and aged them: it put a vacancy (neutral, and +2) or a proton at each O, or a hydride beside each metal atom, relaxed, undid that and relaxed again, and kept any form that was over 0.04 eV lower with no O–O or metal–metal bond. A wider search can still find lower ones. A sputtered or ALD film isn't made so, and its structure may differ.", "known_errors": {"levels": "At 30 sites of ten such defects in three compositions, r²SCAN's search was repeated with up to twice the starts and other random shakes. Of their 55 forms, 51 kept their energy within 0.05 eV. The other four differed by 0.3 to 0.5 eV (20 to 35% of r²SCAN's mean gap), two each way, so a search can miss a lower form. In cells four times as large, relaxed again in r²SCAN at the lower cutoff and with no new search, 55 formation energies moved by 0.13 eV, and 39 levels by 0.12 (root mean squares; both about 9% of that gap). Those of charged added O, of two holes and of two trapped electrons moved by up to 0.5. At the same structures, 16 r²SCAN levels differed in VASP by 0.04 eV, and 47 formation energies by 0.08 (root mean squares; 3 and 6% of that gap)."}, "lab_check": {"levels": "No energy or level of this defect in an amorphous film was compared with a measurement, so those and their trends with composition are unchecked. In crystals, the enthalpies of making Zn(OH)₂, GaOOH and In(OH)₃ from their metals' oxides and water vapour were compared with measured ones, at 298 K and with r²SCAN's harmonic modes. HSE06's were 20% off (0.14 eV for each H₂O; a root mean square), within our bar of 0.2 eV, DD-PBE0's 19%, HISS's 18% and r²SCAN's 6%. HSE06's changes between metals were off by 97% of the measured changes (0.2 eV), which misses our bar of 50%, mostly as it binds GaOOH's water too weakly. The other hybrids' were about as far off, and r²SCAN's by 25%."}, "density_g/cm³": 5.24, "sites": "8 in 8 cells, each an O that was chosen beside its cell's widest void", "of_which_are_in_a_lower_form_of_their_cell,_to_which_the_defect_led,_and_needn't_be_typical": 1, "mean_gap_eV": {"r²SCAN": 1.38, "HSE06": 2.51, "DD-PBE0": 3.76, "HISS": 3.39, "HSE06, relaxed": 2.57}, "the formation energy at charge 0, as two hydroxyls, in eV": {"sites": 8, "mean": {"r²SCAN": -1.25, "HSE06": -1.03, "DD-PBE0": -1.08, "HISS": -1.17, "HSE06, relaxed": -1.03}, "standard_deviation": {"r²SCAN": 0.19, "HSE06": 0.22, "DD-PBE0": 0.21, "HISS": 0.21, "HSE06, relaxed": 0.22}, "least": {"r²SCAN": -1.53, "HSE06": -1.25, "DD-PBE0": -1.3, "HISS": -1.38, "HSE06, relaxed": -1.24}, "most": {"r²SCAN": -0.97, "HSE06": -0.68, "DD-PBE0": -0.74, "HISS": -0.86, "HSE06, relaxed": -0.67}}, "the formation energy at charge 0, as a whole molecule, in eV": {"sites": 8, "mean": {"r²SCAN": -1.02, "HSE06": -0.75, "DD-PBE0": -0.77, "HISS": -0.8, "HSE06, relaxed": -0.75}, "standard_deviation": {"r²SCAN": 0.23, "HSE06": 0.23, "DD-PBE0": 0.23, "HISS": 0.24, "HSE06, relaxed": 0.24}, "least": {"r²SCAN": -1.36, "HSE06": -1.07, "DD-PBE0": -1.08, "HISS": -1.12, "HSE06, relaxed": -1.07}, "most": {"r²SCAN": -0.55, "HSE06": -0.24, "DD-PBE0": -0.26, "HISS": -0.27, "HSE06, relaxed": -0.23}}, "the energy of the lowest two hydroxyls over the lowest whole molecule's, in eV": {"sites": 8, "mean": {"r²SCAN": -0.22, "HSE06": -0.28, "DD-PBE0": -0.31, "HISS": -0.37, "HSE06, relaxed": -0.27}, "standard_deviation": {"r²SCAN": 0.15, "HSE06": 0.19, "DD-PBE0": 0.19, "HISS": 0.21, "HSE06, relaxed": 0.18}, "least": {"r²SCAN": -0.42, "HSE06": -0.51, "DD-PBE0": -0.53, "HISS": -0.62, "HSE06, relaxed": -0.51}, "most": {"r²SCAN": -0.06, "HSE06": -0.03, "DD-PBE0": -0.08, "HISS": -0.12, "HSE06, relaxed": -0.03}}}